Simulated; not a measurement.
{"formula": "Ni(N2H5)2(SO4)2", "space_group": "P-1", "property": "refractive index and optical absorption", "method": {"name": "r²SCAN+U+rVV10 by independent particles, moved to HSE06's gap, without excitons, local fields, phonons or spin–orbit coupling", "program": "dft", "known_error": "We have no test on magnets, and in our tests on 54 other crystals with direct gaps over 1.2 eV, it missed the refractive index measured below the gap by 3% on average."}, "notes": ["In a magnet one shift for all transitions is crude, and those within an ion's own shell, which colour many such crystals, are missing. Local fields would lower the index and the absorption most for light polarised perpendicular to its chains.", "The onsets share the error of HSE06's gap. In our tests on 44 magnetic insulators of 3d metals, HSE06 missed the measured gap, mostly an edge of absorption, by 0.7 eV on average, and was usually too wide.", "The remaining notes are on the crystal's structure and ground state.", "In our tests on oxides of divalent Mn or Ni, the gap in r²SCAN with a U was mostly too narrow, by up to 1.8 eV.", "r²SCAN+U+rVV10 can choose the wrong magnetic order, or give one to a crystal that really has none."], "structure": {"cell": {"a": 5.234, "b": 5.774, "c": 7.217, "alpha": 89.65, "beta": 105.53, "gamma": 99.59}, "sites": [["Ni", "1a", 0, 0, 0], ["N", "2i", 0.0721, 0.8394, 0.2624], ["N", "2i", 0.2286, 0.6535, 0.2815], ["H", "2i", 0.1093, 0.2366, 0.7182], ["H", "2i", 0.1668, 0.951, 0.3788], ["H", "2i", 0.1166, 0.5112, 0.1932], ["H", "2i", 0.2766, 0.6019, 0.4238], ["H", "2i", 0.402, 0.7144, 0.2437], ["S", "2i", 0.3667, 0.7608, 0.7884], ["O", "2i", 0.1487, 0.7374, 0.8903], ["O", "2i", 0.3143, 0.5457, 0.6632], ["O", "2i", 0.359, 0.97, 0.6713], ["O", "2i", 0.3709, 0.226, 0.0658]], "relaxed_in": "r²SCAN+U+rVV10 (U = 2.4 eV on Ni)", "starting_structure": "a measured one from the Crystallography Open Database"}, "values": {"refractive_index_at_long_wavelengths": 1.63, "electronic_permittivity": 2.66, "refractive_index_at_589_nm": 1.64, "refractive_index_at_589_nm_by_polarisation": {"at 28° from c": 1.64, "at 44° from b": 1.65, "at 46° from b": 1.65}, "birefringence_at_long_wavelengths": 0.016, "birefringence_at_589_nm": 0.016, "abbe_number": 73, "onset_of_direct_absorption_at_1_per_μm_eV": 5.84, "onset_above_band_gap_eV": 0.3, "onset_of_direct_absorption_at_10_per_μm_eV": 6.41, "direct_absorption_at_589_nm_per_μm": 0, "efficiency_of_an_ideal_solar_cell_0.5_μm_thick_by_direct_absorption_percent": 0.0}, "ground_state": {"method": "r²SCAN+U+rVV10", "program": "dft", "energy_above_hull_meV_per_atom": 85, "magnetic_order": "antiferromagnetic"}, "notes_on_the_results": {"notes": ["Every transition is moved up by 1.31 eV, which makes the least direct gap 5.58 eV, as in HSE06. The band gap in HSE06 is 5.53 eV, and without phonons nothing is absorbed between the two.", "The transition across r²SCAN+U+rVV10's least direct gap is forbidden or nearly so: its Kane energy 2|p|²/m is under 0.01 eV. No transition at that point up to 3.0 eV higher has a mean Kane energy of 1 eV.", "Some polarisation reaches 1 per μm at 5.58 eV, and at 6.33 eV all of them do, a spread of 0.74 eV. The first polarisation lies at 37° from c and the last at 8° from b, 65° apart. In between, the strongest absorption falls back to 0.49 per μm, at 5.78 eV.", "Up to 13 eV, the mean ε₂, smoothed by 0.1 eV, has peaks of 0.63 at 6.5 eV and 3.1 at 11.8 eV.", "The remaining notes are on the crystal's structure and ground state.", "One compound that might be among its lowest competing phases, Ni₉S₈ (from the Materials Project, space group C222, with 34 atoms in its primitive cell), went uncalculated, so the energy above the hull may be too low."]}, "run_times": {"this_property": ["HSE06 single point with band energies (50 atoms, 18 k-points, bands at 6 k-points, spin-polarised): 73 s on 16 vCPUs (AMD EPYC).", "r²SCAN+U+rVV10 single point with independent-particle optics, 2 runs (50 atoms, 112 k-points, spin-polarised): 99 s (1 k-point for the optics, 82 empty bands) and 28 min (119 empty bands, k·p interpolation between the k-points) on 16 vCPUs (AMD EPYC).", "Together these used 8.1 vCPU-hours."]}}